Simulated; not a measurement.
{"formula": "CaNi3PdB", "space_group": "P6/mmm", "property": "orbital make-up of the electronic states", "method": {"name": "r²SCAN, with Löwdin's projections of the states", "program": "our DFT code", "known_error": "In our tests on 61 crystals, our DFT code and VASP agreed within 0.05 eV on a centre and 1 point on a share nine times in ten, but another choice of orbitals often changes a share by 10 to 60% of itself, and typically moves a centre by 0.1 eV, or by 0.3 for an early metal's d and 0.7 for a metal's p."}, "notes": ["Our DFT code projects the states on free atoms' orbitals, made orthogonal by Löwdin's method, and our own script averages over energy, so counts and shares are approximate.", "A shell's centre is the mean energy of the middle 80% of its filled states, over all its element's atoms, and its marks are the means around their 10% and 90% points. Its count includes its share of the bonds, so a formally empty shell has one too.", "Energies are from the Fermi level, and states are counted down to −12 eV, or −17 for B 2p. A shell may have gaps between its marks, so its centre is a mean and needn't be a level. Weight in a distant band can pull a mark far out, and the centre too.", "Densities of states are of both spins, and are converged to about 5%, except beside narrow peaks and in dips. Those at the Fermi level are averaged over about 0.1 eV, so beside a steep edge they take in its tail.", "The rest of the states lies in shells that aren't named, such as most elements' outer s, or in no orbital, as between the atoms. Most metals' empty p shells aren't projected on, so their neighbours' counts and shares take in part of that weight.", "The empty d shell of Ca is projected on for the shares, and not for the counts.", "The d shell of Ca is wide enough to take in part of the neighbours' states, so its weight at the Fermi level can be too high."], "structure": {"cell": {"a": 5.07, "c": 7.04}, "sites": [["Ca", "1a", 0, 0, 0], ["Ca", "1b", 0, 0, 0.5], ["Ni", "6i", 0.5, 0, 0.3076], ["Pd", "2c", "1/3", "2/3", 0], ["B", "2d", "1/3", "2/3", 0.5]], "relaxed_in": "r²SCAN", "starting_structure": "a calculated one from the Open Quantum Materials Database"}, "values": {"filled_shells": {"Ni 3d": {"electrons_per_atom": 8.9, "centre_eV": -1.84, "lower_mark_eV": -3.8, "upper_mark_eV": -0.6}, "Pd 4d": {"electrons_per_atom": 9.5, "centre_eV": -2.79, "lower_mark_eV": -4.0, "upper_mark_eV": -0.8}, "B 2p": {"electrons_per_atom": 2.8, "centre_eV": -4.27, "lower_mark_eV": -6.2, "upper_mark_eV": -1.8}}, "states_at_the_fermi_level_per_eV_per_atom": 0.4, "mean_states_per_eV_per_atom_in_ranges_from_the_fermi_level": {"−1.5 to 0 eV": 1.71, "−0.3 to 0 eV": 0.69, "0 to 0.3 eV": 0.3, "0 to 1.5 eV": 0.34}, "shares_at_the_fermi_level_percent": {"Ni 3d": 54, "Pd 4d": 13, "B 2p": 8, "Ca 3d": 6, "the rest": 18}, "states_at_the_fermi_level_per_eV_per_atom_of_its_element": {"Ca 3d": 0.14, "Ni 3d": 0.43, "Pd 4d": 0.31, "B 2p": 0.2}}, "ground_state": {"method": "r²SCAN", "program": "our DFT code", "energy_above_hull_meV_per_atom": 9, "magnetic_order": "none"}, "notes_on_the_results": {"notes": ["Within 1.5 eV of the Fermi level the density of states, per eV and atom and averaged over about 0.1 eV, is highest (2.85) at −1.10 eV. It stays above half of that from −1.63 to −0.63 eV, which reaches beyond those 1.5 eV. Within 1.5 eV of the Fermi level it is lowest (0.18) at +1.40 eV."]}, "run_times": {"this_property": ["Our DFT code, r²SCAN single point with density of states, 2 runs (12 atoms, 320 k-points, 2,250-point k-mesh for the density of states): 15 to 19 s each on 16 vCPUs (AMD EPYC).", "Of these, the runs added for the analysis of the shells (methods run: r²SCAN) used 4.0 vCPU-minutes.", "Of these, the runs added for the analysis of the Fermi level (methods run: r²SCAN) used 5.1 vCPU-minutes.", "A calculation may also rest on runs that weren't added for it."]}}